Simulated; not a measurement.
{"material": "amorphous SiO₂/largely crystalline HfO₂ with an oxide layer of 50% Gd and 50% Tm", "family": "dipole layers between amorphous silica and largely crystalline hafnia", "design": {"dopant": "Tm", "codopant": "Gd", "share": 50}, "added_cations_1e14_per_cm2": {"Gd": 3.63, "Tm": 3.63}, "method": "Learned potentials made this structure. NEP89 quenched the two films, and PET-MAD relaxed them, and then, with every mass set to 25 u, melted the middle of the stack at 5000 K, held it at 3200 K for 4.5 ps, cooled it to 1400 K in 9 ps and then to 100 K, and relaxed it. r²SCAN in VASP at 420 eV (PAW, Γ point, dipole correction) then relaxed it for up to 12 steps, towards 0.12 eV/Å. Atoms tagged 0 stayed where the potentials put them, and those tagged 2 moved as one body. A threshold shift is the vacuum step of a blank, which is the same stack with a layer of HfO₂, less this stack's. The learned potential is poor for open 4f shells, so it melted Y in place of Gd, and only the DFT relaxation tells the two apart. There Gd is trivalent, with its 4f electrons held in the core, so their levels are left out of the gap. The learned potential is poor for open 4f shells, so it melted Lu in place of Tm, and only the DFT relaxation tells the two apart. There Tm is trivalent, with its 4f electrons held in the core, so their levels are left out of the gap. Our DFT code has no PAW file of Eu, Gd or Yb with 4f in the core, so VASP calculated these cells. The undoped ones are our DFT code's.", "check_against_measurements": "This method missed its check: for six elements, differences between mean shifts were 0.32 V off, where 0.25 was allowed and predicting no change gives 0.44. That supports a large change's direction, and not its size. The other quantities are unchecked. Measured with Gd alone, in other stacks: about −0.35 V from a cap of unknown dose, though +0.11 V without the gate's silicon overlayer (Caraveo-Frescas et al., Applied Physics Letters, 2012). No measured shift was compared for Tm.", "limits": "There is no silicon channel, gate metal or fixed charge, and the layer was put at the interface by hand. The potentials have no explicit long-range electrostatics. PET-MAD's energies favour large dipoles more than r²SCAN's do, so it probably exaggerates differences between layers. The slab's free faces can set its gap. The melt's height is fixed by an assumed volume for each oxide, which the added thickness mostly repeats.", "note": "This is one small glass. Its step scatters from glass to glass by 0.6 to 1.2 V, depending on the layer, so only the mean of many is a prediction. A state's shares are of its weight inside VASP's PAW spheres, and another division would give other shares.", "caution": "Some of these results are doubtful; see the notes after them.", "zero_of_the_shifts": "The blank only adds HfO₂ to HfO₂, which should shift nothing, yet its vacuum step lies 0.26 ± 0.05 V from that of the stack with no layer, for an unknown cause. So the zero of these shifts is unsure by about that much, and those from the blank were mostly more negative than the measured ones.", "threshold_shift_of_all_cells_V": {"mean": -0.281, "standard_error": 0.082, "cells": 128, "mean_from_the_stack_with_no_layer": -0.016}, "r2SCAN": {"vacuum_step_hafnia_less_silica_eV": -1.218, "slab_gap_eV": 4.359, "highest_filled_state_shares": {"O": 0.89, "Si": 0.0, "Hf": 0.05, "Tm": 0.05, "Gd": 0.01}, "lowest_empty_state_shares": {"O": 0.14, "Si": 0.0, "Hf": 0.85, "Tm": 0.01, "Gd": 0.0}, "threshold_shift_V": -0.307, "largest_force_left_eV_per_angstrom": 0.175, "dopants": {"Gd": {"effective_coordination_number": 5.35, "oxygen_bond_angstrom": 2.34, "share_of_its_oxygens_on_Si": 0.47, "share_of_its_oxygens_on_Hf": 0.58}, "Tm": {"effective_coordination_number": 5.49, "oxygen_bond_angstrom": 2.207, "share_of_its_oxygens_on_Si": 0.46, "share_of_its_oxygens_on_Hf": 0.62}}, "Si_O_Si_bridges": 41, "oxygens_on_one_Si": 14, "O_O_bonds": 0}, "structure_from_the_learned_potentials": {"cell_angstrom": [10.5, 10.5, 29.0], "elements": "O Si Si O O O Si O O O O Si O Si Si O Si Si O O O Si Si O O O O O O O O O Si O O O Si Si O O O Si O O O O Si O Si O Si O O O O Si O O Si Si O O Si Si O O Si O Si O O O Hf O O Hf O O Hf O O O Hf Hf Hf O O Hf O O Hf O O Hf O O O Hf O O O O O O Hf Hf O O O O O O O O O O O Hf Hf O O O O O O Hf Hf O O Hf O O Hf Hf Hf O O O O Hf O Hf Hf Hf O Tm Tm O Tm O O O O O O O O Gd Gd Gd O Gd O Tm", "tags": "11011110011110101111101110110111100101000000001100000110011111001001000012212211222112212211122211111112211121121222122111212212221122222111122111111111111111111111", "positions_angstrom": [[10.079, 0.878, 10.199], [2.03, 8.304, 9.234], [0.545, 3.571, 8.707], [0.338, 2.477, 12.023], [10.38, 4.527, 9.816], [8.547, 4.725, 11.673], [3.5, 0.048, 10.69], [4.433, 6.752, 5.12], [5.133, 9.379, 5.616], [10.408, 6.258, 11.745], [4.858, 5.511, 9.339], [9.478, 5.571, 10.614], [0.244, 8.502, 13.005], [8.955, 9.348, 6.756], [7.151, 8.927, 11.225], [5.259, 4.156, 5.176], [0.906, 7.595, 11.887], [9.854, 3.873, 15.857], [2.352, 6.952, 12.289], [4.71, 0.984, 10.103], [3.957, 2.788, 15.838], [8.358, 6.497, 8.01], [2.513, 5.978, 13.638], [5.882, 4.865, 12.307], [1.43, 2.515, 9.491], [4.256, 7.725, 7.557], [8.795, 6.566, 9.566], [4.066, 5.716, 14.006], [6.817, 6.023, 7.934], [7.052, 7.499, 11.899], [9.532, 2.742, 14.694], [6.737, 9.949, 12.53], [5.937, 0.247, 9.307], [9.848, 2.943, 7.732], [9.446, 10.3, 7.97], [1.84, 6.974, 14.77], [4.066, 5.213, 5.554], [0.859, 1.665, 10.783], [5.896, 3.523, 7.586], [5.955, 1.586, 5.661], [10.474, 4.151, 5.443], [6.244, 3.152, 6.04], [1.408, 8.662, 7.793], [2.59, 8.597, 5.553], [10.284, 9.016, 5.831], [8.441, 7.936, 7.33], [7.03, 4.005, 11.582], [7.138, 2.713, 12.578], [6.064, 0.06, 6.274], [7.864, 3.404, 5.854], [1.165, 8.214, 6.26], [2.559, 4.74, 5.106], [1.379, 4.453, 7.609], [7.444, 0.89, 9.373], [2.148, 0.768, 11.148], [1.242, 4.994, 6.058], [0.971, 6.608, 6.089], [2.573, 6.764, 9.192], [5.188, 9.971, 13.178], [8.892, 0.099, 9.493], [6.078, 9.273, 10.022], [6.87, 4.018, 9.936], [9.262, 3.897, 6.518], [3.867, 6.323, 8.347], [3.151, 9.408, 9.598], [5.434, 0.229, 7.774], [4.122, 8.143, 5.959], [0.944, 8.307, 10.43], [6.134, 4.733, 8.647], [9.126, 5.378, 7.16], [7.634, 10.082, 6.117], [3.843, 5.244, 7.153], [2.988, 8.561, 15.381], [5.608, 7.793, 22.077], [5.606, 0.016, 21.884], [2.581, 3.091, 17.22], [9.107, 7.792, 22.076], [7.359, 5.306, 23.838], [7.101, 8.568, 17.399], [6.193, 4.322, 17.752], [9.11, 0.016, 21.884], [0.357, 2.866, 23.888], [9.107, 4.013, 23.465], [9.23, 5.085, 19.752], [4.983, 0.912, 16.083], [3.856, 5.307, 23.839], [9.105, 2.542, 22.076], [4.085, 7.762, 18.672], [3.856, 8.115, 23.89], [7.357, 2.865, 23.894], [9.236, 0.176, 19.626], [0.298, 1.337, 20.318], [6.665, 2.208, 15.667], [9.109, 9.262, 23.467], [0.358, 8.115, 23.89], [0.358, 0.057, 23.841], [9.184, 1.22, 17.946], [2.021, 5.342, 19.748], [4.061, 9.886, 12.044], [2.166, 6.909, 18.482], [7.443, 6.4, 20.288], [8.699, 9.042, 18.471], [0.259, 6.586, 20.261], [0.356, 5.307, 23.839], [2.108, 4.012, 23.465], [7.49, 5.546, 16.686], [4.136, 6.316, 20.132], [6.627, 5.223, 14.919], [7.357, 0.055, 23.841], [4.11, 7.881, 16.72], [4.788, 8.64, 14.07], [9.109, 5.266, 21.881], [3.793, 1.386, 20.304], [2.108, 0.015, 21.884], [5.608, 5.267, 21.882], [5.608, 2.542, 22.078], [7.309, 0.969, 20.052], [5.608, 4.013, 23.465], [7.357, 6.678, 22.365], [0.831, 3.485, 16.409], [0.556, 9.689, 19.069], [2.022, 1.346, 17.914], [2.108, 2.541, 22.076], [3.178, 10.486, 15.72], [3.858, 2.866, 23.891], [3.857, 1.426, 22.367], [6.031, 5.259, 19.589], [7.358, 8.114, 23.892], [2.106, 5.266, 21.882], [2.108, 9.262, 23.466], [3.243, 4.174, 18.682], [6.154, 6.732, 17.965], [0.356, 6.677, 22.364], [5.608, 9.263, 23.467], [0.356, 1.427, 22.366], [2.107, 7.793, 22.074], [3.857, 0.056, 23.842], [0.895, 8.76, 16.403], [9.342, 10.2, 15.096], [2.038, 0.435, 19.729], [3.436, 9.468, 19.44], [7.356, 1.427, 22.367], [3.857, 6.678, 22.364], [5.371, 0.244, 19.74], [5.821, 8.987, 18.968], [10.302, 4.101, 13.105], [5.913, 6.689, 13.51], [9.073, 6.206, 18.068], [7.309, 2.469, 17.987], [5.369, 1.339, 18.057], [8.566, 9.367, 10.539], [5.278, 0.87, 13.98], [7.602, 3.852, 19.751], [6.407, 9.999, 16.257], [9.724, 5.32, 15.104], [1.737, 4.604, 13.488], [0.47, 4.182, 19.35], [9.981, 7.944, 14.899], [5.405, 3.592, 14.217], [7.9, 1.145, 14.195], [7.896, 7.467, 15.887], [0.229, 0.394, 16.592], [8.691, 3.849, 16.984], [0.15, 7.742, 18.368]]}, "structure_after_r2SCAN": {"cell_angstrom": [10.5, 10.5, 29.0], "elements": "O Si Si O O O Si O O O O Si O Si Si O Si Si O O O Si Si O O O O O O O O O Si O O O Si Si O O O Si O O O O Si O Si O Si O O O O Si O O Si Si O O Si Si O O Si O Si O O O Hf O O Hf O O Hf O O O Hf Hf Hf O O Hf O O Hf O O Hf O O O Hf O O O O O O Hf Hf O O O O O O O O O O O Hf Hf O O O O O O Hf Hf O O Hf O O Hf Hf Hf O O O O Hf O Hf Hf Hf O Tm Tm O Tm O O O O O O O O Gd Gd Gd O Gd O Tm", "tags": "11011110011110101111101110110111100101000000001100000110011111001001000012212211222112212211122211111112211121121222122111212212221122222111122111111111111111111111", "positions_angstrom": [[10.011, 1.08, 10.175], [2.055, 8.323, 9.226], [0.545, 3.571, 8.707], [0.468, 2.565, 12.05], [10.389, 4.544, 9.8], [8.624, 4.813, 11.656], [3.5, 0.091, 10.682], [4.433, 6.752, 5.12], [5.133, 9.379, 5.616], [10.512, 6.31, 11.69], [4.855, 5.505, 9.336], [9.543, 5.639, 10.588], [0.213, 8.602, 12.932], [8.955, 9.348, 6.756], [7.211, 9.064, 11.232], [5.259, 4.156, 5.176], [0.923, 7.699, 11.842], [10.0, 4.21, 15.836], [2.405, 7.143, 12.245], [4.673, 1.052, 10.048], [4.102, 3.094, 15.817], [8.358, 6.497, 8.01], [2.626, 6.216, 13.614], [6.02, 5.082, 12.283], [1.471, 2.551, 9.491], [4.256, 7.725, 7.557], [8.834, 6.613, 9.547], [4.176, 5.916, 13.946], [6.817, 6.023, 7.934], [7.196, 7.634, 11.896], [9.686, 2.975, 14.78], [6.791, 10.097, 12.518], [5.927, 0.311, 9.302], [9.848, 2.943, 7.732], [9.446, 10.3, 7.97], [2.036, 7.256, 14.754], [4.066, 5.213, 5.554], [0.868, 1.72, 10.78], [5.896, 3.523, 7.586], [5.955, 1.586, 5.661], [10.474, 4.151, 5.443], [6.244, 3.152, 6.04], [1.408, 8.662, 7.793], [2.59, 8.597, 5.553], [10.284, 9.016, 5.831], [8.441, 7.936, 7.33], [7.104, 4.127, 11.578], [7.192, 2.863, 12.599], [6.064, 0.06, 6.274], [7.864, 3.404, 5.854], [1.165, 8.214, 6.26], [2.559, 4.74, 5.106], [1.379, 4.453, 7.609], [7.429, 0.971, 9.322], [2.083, 0.713, 11.08], [1.242, 4.994, 6.058], [0.971, 6.608, 6.089], [2.571, 6.771, 9.185], [5.269, 10.2, 13.196], [8.892, 0.207, 9.461], [6.093, 9.365, 10.06], [6.906, 4.064, 9.937], [9.262, 3.897, 6.518], [3.867, 6.323, 8.347], [3.214, 9.372, 9.65], [5.434, 0.229, 7.774], [4.122, 8.143, 5.959], [0.925, 8.374, 10.374], [6.134, 4.733, 8.647], [9.126, 5.378, 7.16], [7.634, 10.082, 6.117], [3.843, 5.244, 7.153], [3.133, 8.865, 15.43], [5.923, 8.384, 22.013], [5.922, 0.608, 21.819], [2.772, 3.618, 17.158], [9.422, 8.384, 22.011], [7.674, 5.898, 23.774], [7.411, 9.03, 17.351], [6.382, 4.793, 17.792], [9.425, 0.607, 21.82], [0.672, 3.457, 23.824], [9.423, 4.605, 23.401], [9.507, 5.663, 19.7], [5.116, 1.263, 16.11], [4.172, 5.899, 23.774], [9.421, 3.134, 22.011], [4.387, 8.275, 18.644], [4.172, 8.707, 23.826], [7.672, 3.456, 23.83], [9.535, 0.736, 19.539], [0.615, 1.853, 20.263], [6.775, 2.561, 15.7], [9.424, 9.854, 23.403], [0.673, 8.706, 23.826], [0.674, 0.649, 23.777], [9.436, 1.726, 17.866], [2.305, 5.898, 19.7], [4.101, 10.131, 12.102], [2.458, 7.485, 18.488], [7.756, 6.974, 20.238], [8.977, 9.559, 18.45], [0.546, 7.159, 20.217], [0.672, 5.899, 23.774], [2.423, 4.604, 23.401], [7.646, 5.973, 16.652], [4.428, 6.862, 20.105], [6.738, 5.533, 14.957], [7.672, 0.647, 23.777], [4.364, 8.258, 16.706], [4.886, 8.872, 14.086], [9.424, 5.858, 21.817], [4.104, 1.924, 20.253], [2.424, 0.607, 21.82], [5.923, 5.858, 21.818], [5.923, 3.133, 22.014], [7.594, 1.505, 19.971], [5.923, 4.605, 23.401], [7.672, 7.269, 22.301], [0.989, 3.896, 16.395], [0.855, 10.31, 18.854], [2.368, 1.882, 17.894], [2.423, 3.133, 22.012], [3.328, 10.795, 15.743], [4.173, 3.457, 23.827], [4.172, 2.018, 22.302], [6.332, 5.807, 19.584], [7.673, 8.706, 23.828], [2.422, 5.858, 21.818], [2.423, 9.854, 23.402], [3.454, 4.756, 18.565], [6.446, 7.219, 17.961], [0.672, 7.268, 22.3], [5.924, 9.855, 23.403], [0.671, 2.018, 22.301], [2.422, 8.385, 22.01], [4.173, 0.648, 23.778], [1.179, 9.092, 16.355], [9.55, 10.422, 15.204], [2.354, 0.97, 19.674], [3.751, 9.99, 19.434], [7.672, 2.019, 22.303], [4.172, 7.269, 22.3], [5.645, 0.712, 19.717], [6.106, 9.502, 18.855], [10.416, 4.248, 13.078], [6.013, 6.924, 13.505], [9.358, 6.726, 17.968], [7.501, 2.931, 17.989], [5.611, 1.727, 18.022], [8.605, 9.488, 10.516], [5.405, 1.088, 14.019], [7.908, 4.428, 19.718], [6.69, 10.43, 16.167], [9.851, 5.607, 14.996], [1.822, 4.848, 13.506], [0.744, 4.754, 19.346], [10.167, 8.152, 14.927], [5.545, 3.837, 14.184], [7.988, 1.283, 14.364], [8.016, 7.843, 15.82], [0.555, 0.802, 16.531], [8.847, 4.303, 16.965], [0.42, 8.283, 18.344]]}, "notes_on_the_results": {"known_limit": "Where our DFT code holds a lanthanide's 4f shell in the core, it uses pslibrary's PAW files with an added f projector. That projector was set by agreement with VASP, so a repeat in VASP isn't wholly independent. "}, "run_times": ["melt and quench of 2 cells with the learned potential PET-MAD, 64 runs (164 atoms): 3,252 to 5,712 s each on 4 vCPUs (AMD EPYC, Intel Xeon).", "r²SCAN relaxation in VASP, 128 runs (164 atoms): 1,380 to 11,804 s each on 16 vCPUs (AMD EPYC, Intel Xeon).", "HSE06 single point in VASP, 4 runs (164 atoms): 1,364 to 2,276 s each on 16 vCPUs (AMD EPYC)."]}